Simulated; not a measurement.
{"formula": "Sr2ZnSbO6", "space_group": "I4/m", "property": "plasma frequency and Fermi velocity", "method": {"name": "r²SCAN", "program": "The DFT code and BoltzTraP2 26.3.1", "known_error": "In our tests on 28 metals, its plasma frequencies missed the measured ones by 13% in the median and were mostly too high, most of all in the magnets Fe and FeSn, at 1.7 and 2.6 times the measured."}, "notes": ["BoltzTraP2 interpolated the bands from 622 irreducible k-points. The sums over the Fermi surface are at 300 K, without spin–orbit coupling. The plasma frequency is Drude's, unscreened. All electrons are taken to have one mean free path λ, which isn't calculated. Correlations that make electrons heavier are left out.", "These are the figures of the magnetic order that is given, and can change much with that order.", "The remaining notes are on the crystal's structure and ground state.", "r²SCAN can give a metal moments that are too large, or that the real one lacks, and can choose the wrong order."], "caution": "The crystal's structure or ground state is in some doubt; see the notes after the results.", "values": {"plasma_frequency_eV": 2.13, "rms_fermi_velocity_1e5_m_per_s": 2.02, "resistivity_times_mean_free_path_1e-16_ohm_m2": 23.2, "lowest_plasma_frequency_eV": 2.11, "highest_plasma_frequency_eV": 2.17, "resistivity_times_mean_free_path_along_best_axis_1e-16_ohm_m2": 22.0, "resistivity_times_mean_free_path_along_worst_axis_1e-16_ohm_m2": 23.9, "spin_polarisation_of_current_percent": -100}, "structure": {"cell": {"a": 5.611, "c": 8.061}, "sites": [["Sr", "4d", 0, 0.5, 0.25], ["Zn", "2a", 0, 0, 0], ["Sb", "2b", 0, 0, 0.5], ["O", "4e", 0, 0, 0.2552], ["O", "8h", 0.2164, 0.2925, 0]], "relaxed_in": "r²SCAN", "starting_structure": "a calculated one from the Open Quantum Materials Database"}, "ground_state": {"method": "r²SCAN", "program": "dft", "energy_above_hull_meV_per_atom": 67, "magnetic_order": "ferromagnetic"}, "notes_on_the_results": {"notes": ["The plasma frequency is 2.11 eV in the ab plane and 2.17 along c, with a root mean square of 2.13.", "The resistivity times λ is 23.9 × 10⁻¹⁶ Ω m² in the ab plane and 22.0 along c, with a harmonic mean of 23.2.", "The mean plasma frequency is 0.09 eV for the majority spin and 2.13 eV for the minority spin, which add in squares. In these sums the two spins have 0.00 and 0.53 states per eV and atom. With one relaxation time, the current's spin polarisation is 100%, in favour of the minority spin.", "The remaining notes are on the crystal's structure and ground state.", "The crystal's carriers and moments are those of holes in its anions' p bands. A functional without exact exchange spreads such holes too far, and so can a hybrid on the same symmetric structure. A real crystal would probably trap them, on single anions or in bonds between two, and not be a magnetic metal."]}, "run_times": {"this_property": ["r²SCAN single point with band energies, 5 runs (10 atoms, 9×9×9 k-mesh, spin-polarised): from 10 s (bands at 242 k-points) to 25 s (bands at 320 k-points) on 16 vCPUs (AMD EPYC), summing to 92 s.", "BoltzTraP2, band interpolation and Boltzmann transport, 3 runs (10 atoms, 12 bands): from 5 s (87 irreducible k-points) to 7 s (622 irreducible k-points) on 4 vCPUs (Intel Xeon), summing to 18 s.", "Together these used 26 vCPU-minutes."]}}